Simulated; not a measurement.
{"formula": "Rb2SnTe2Se", "space_group": "P-1", "property": "Mössbauer parameters", "of": {"nucleus": "119Sn"}, "method": {"name": "r²SCAN+rVV10", "program": "dft", "known_error": "In our tests its isomer shifts missed 27 measured ones by 0.12 mm/s on average, and its splittings were typically a quarter off, and too large for tin(II)."}, "notes": ["The parameters are for atoms at rest. Velocities are for the γ ray of 23.87 keV. The splitting has the sign of eQVzz, for the excited level's tabulated quadrupole moment Q of −132 mb (Stone, IAEA, INDC(NDS)-0833, 2021).", "The isomer shift is against CaSnO₃ or SnO₂, from the density at the nucleus by a straight line that is fitted to the measured shifts of 27 sites. How well it ranks similar crystals hasn't been tested.", "Spin–orbit coupling is left out, which can move the gradients at and beside Sn and Te. In our tests it moved some heavy elements' by next to nothing, and Bi's in Bi₂Se₃ by over half.", "Where the asymmetry is near 1, the signs and Vzz's axis say little.", "The remaining notes are on the crystal's structure and ground state.", "The gap in r²SCAN+rVV10 is typically 20 to 30% too narrow, by our tests.", "With spin–orbit coupling a gap in r²SCAN+rVV10 is usually too narrow, so it needn't be nearer the real one than the gap without."], "values": {"sites": {"Sn": {"isomer_shift_mm_per_s": 1.65, "quadrupole_splitting_mm_per_s": 1.04, "Vzz_1e21_V_per_m2": -11.2, "asymmetry": 0.9, "Vzz_axis": "at 86° to its shortest bond (to Se)"}}}, "structure": {"cell": {"a": 7.408, "b": 8.198, "c": 9.248, "alpha": 75.58, "beta": 72.36, "gamma": 67.53}, "sites": [["Rb", "2i", 0.0967, 0.1849, 0.1359], ["Rb", "2i", 0.3529, 0.5486, 0.3248], ["Sn", "2i", 0.3663, 0.054, 0.6861], ["Te", "2i", 0.1465, 0.3927, 0.7271], ["Te", "2i", 0.3857, 0.7929, 0.9294], ["Se", "2i", 0.2763, 0.9514, 0.4768]], "relaxed_in": "r²SCAN+rVV10", "starting_structure": "a calculated one from the Open Quantum Materials Database"}, "ground_state": {"method": "r²SCAN+rVV10", "program": "dft", "energy_above_hull_meV_per_atom": 15, "magnetic_order": "none"}, "notes_on_the_results": {"notes": ["By Löwdin's projections, Sn's valence shell holds 1.30 s and 2.19 p electrons, of which the p orbital along the axis of Vzz holds 0.79 electrons, and the two across it 0.70 each on average. These counts move charge from anions to cations, so they compare only between sites with like neighbours, and to about 0.03 electron. In our tests an imbalance of under 0.2 electron followed the gradient poorly. In a few test crystals an s electron was worth about +3.6 mm/s of shift, and a p electron −0.4."]}, "run_times": {"this_property": ["r²SCAN+rVV10 single point with electric field gradients (12 atoms, 80 k-points): 26 s on 16 vCPUs (Intel Xeon).", "r²SCAN+rVV10 single point (12 atoms, 80 k-points): 42 s on 16 vCPUs (Intel Xeon).", "Together these used 18 vCPU-minutes."]}}